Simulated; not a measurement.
{"formula": "Sr2SnSe5", "space_group": "P2_12_12", "property": "an insulator's band gap by Slater's half-occupation idea, a semilocal stand-in for GW", "method": {"name": "the DFT-1/2 method, starting from the crystal as relaxed in r²SCAN+rVV10", "program": "VASP 6.6.1; Quantum ESPRESSO 7.5 for the free atoms' tabulated potentials", "run_in": "PBEsol-1/2", "in_general": "Ferreira, Marques and Teles's method (2008) adds to PBEsol the change in an atom's potential on losing half an electron, cut off to give the widest gap. It is self-consistent, without spin–orbit coupling. Against Tran and Blaha's measured gaps (2017), ours average 0.3 eV too wide for 32 semiconductors (at worst 1.0), and too narrow for five wide-gap oxides (0.5), seven wide-gap halides (1.0), and copper(I) oxide and halides (0.9). Quantum ESPRESSO's atomic code gives that change in the potential, and VASP the levels. Our own scripts trim the change, add it to the PAW data, choose the shells and radii, and find the band edges.", "caveats": ["Its base functional and its rule for d shells were kept here partly because the alternatives overshot measured gaps further, and this crystal may have been among those compared."]}, "caution": "Some of these results are doubtful; see the notes after them.", "structure": {"cell": {"a": 12.113, "b": 16.569, "c": 8.609}, "sites": [["Sr", "4c", 0.1154, 0.1786, 0.2555], ["Sr", "4c", 0.1185, 0.1793, 0.758], ["Sr", "4c", 0.2461, 0.4305, 0.2426], ["Sr", "4c", 0.2484, 0.4292, 0.74], ["Sn", "4c", 0.0529, 0.6051, 0.5068], ["Sn", "4c", 0.09, 0.672, 0.9859], ["Se", "2a", 0, 0, 0.3462], ["Se", "2a", 0, 0, 0.8393], ["Se", "2b", 0, 0.5, 0.2789], ["Se", "2b", 0, 0.5, 0.727], ["Se", "4c", 0.0574, 0.8904, 0.5117], ["Se", "4c", 0.061, 0.8917, 0.0104], ["Se", "4c", 0.1208, 0.3255, 0.9954], ["Se", "4c", 0.1314, 0.3186, 0.4949], ["Se", "4c", 0.1267, 0.736, 0.7183], ["Se", "4c", 0.1317, 0.7488, 0.2328], ["Se", "4c", 0.2418, 0.0726, 0.5133], ["Se", "4c", 0.2462, 0.5697, 0.9875]], "relaxed_in": "r²SCAN+rVV10", "starting_structure": "a measured one from the Crystallography Open Database"}, "values": {"band_gap_in_PBEsol-1/2_in_eV": 1.53, "excess_of_the_least_direct_gap_over_the_band_gap_in_PBEsol-1/2_in_eV": 0.01}, "notes_on_the_results": {"notes": ["Band gap in PBEsol-1/2, by VASP, on the structure that r²SCAN+rVV10 gave: 1.53 eV, indirect, from a point near k = (0.33, 0, 0) to Γ. At their nearest, the two edges' k-points lie 0.17 Å⁻¹ apart. The least direct gap is 1.54 eV, at Γ. Here k is in the reciprocal axes of the conventional cell.", "In plain PBEsol, the valence top's projection on the atoms' orbitals is 91% Se p. Half an electron was taken from Se 4p.", "The radius was scanned on a coarser k-mesh, where plain PBEsol gives a gap of 0.93 eV. With Se 4p's potential cut off at 1.66, 1.94 and 2.27 Å, the gap is 1.46, 1.54 and 1.38 eV, so 1.89 Å was taken, at the peak of a curve through those.", "With the correction, the projection is 94% Se p at the valence top, and 52% Se p and 29% Sn s at the conduction bottom. Both edges have much Se p in them. The correction lowers all of a shell's orbitals alike, so the method is unreliable for such a gap.", "Band gap in r²SCAN+rVV10 itself, by our DFT code in the ground state: 1.29 eV, indirect, from the zone-boundary point k = (0, 0, 0.5) to Γ."], "on_the_method": {"caveats": ["With the correction, the projection is 94% Se p at the valence top, and 52% Se p and 29% Sn s at the conduction bottom. Both edges have much Se p in them. The correction lowers all of a shell's orbitals alike, so the method is unreliable for such a gap."]}}, "run_times": {"this_calculation": ["VASP, PBEsol-1/2 ground state and band-edge search, with the coarser runs that choose the correction (64 atoms, 8 k-points): 92 min on 60 vCPUs (Intel Xeon)."]}}